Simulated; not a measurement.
{"formula": "CeNi", "space_group": "Cmcm", "property": "plasma frequency and Fermi velocity", "method": {"name": "r²SCAN", "program": "The DFT code and BoltzTraP2 26.3.1", "known_error": "In our tests on 28 metals, its plasma frequencies missed the measured ones by 13% in the median and were mostly too high, most of all in the magnets Fe and FeSn, at 1.7 and 2.6 times the measured."}, "notes": ["BoltzTraP2 interpolated the bands from 402 irreducible k-points. The sums over the Fermi surface are at 300 K, without spin–orbit coupling. The plasma frequency is Drude's, unscreened. All electrons are taken to have one mean free path λ, which isn't calculated. Correlations that make electrons heavier are left out.", "These are the figures of the magnetic order that is given, and can change much with that order.", "Where Ce's 4f states lie at the Fermi level, their correlation can make the real velocity and plasma frequency far lower.", "The remaining notes are on the crystal's structure and ground state.", "A real form can lie above another if it is made at high pressure or temperature. DFT can also misrank two forms, as r²SCAN puts rutile above anatase, and hcp Co above bcc.", "r²SCAN leaves the 4f electron of trivalent Ce at the Fermi level, which can make an insulator a metal. A partly filled 4f shell has several states in r²SCAN, and a calculation can end in one that is up to 0.1 eV per atom above the lowest.", "r²SCAN can give a metal moments that are too large, or that the real one lacks, and can choose the wrong order."], "structure": {"cell": {"a": 3.581, "b": 11.029, "c": 4.151}, "sites": [["Ce", "4c", 0, 0.1361, 0.25], ["Ni", "4c", 0, 0.4233, 0.25]], "relaxed_in": "r²SCAN", "starting_structure": "a calculated one from the Materials Project"}, "values": {"plasma_frequency_eV": 3.8, "rms_fermi_velocity_1e5_m_per_s": 2.45, "resistivity_times_mean_free_path_1e-16_ohm_m2": 10.6, "lowest_plasma_frequency_eV": 3.15, "highest_plasma_frequency_eV": 4.27, "resistivity_times_mean_free_path_along_best_axis_1e-16_ohm_m2": 8.21, "resistivity_times_mean_free_path_along_worst_axis_1e-16_ohm_m2": 15.8, "spin_polarisation_of_current_percent": -42}, "ground_state": {"method": "r²SCAN", "program": "dft", "energy_above_hull_meV_per_atom": 123, "magnetic_order": "ferromagnetic"}, "notes_on_the_results": {"notes": ["The plasma frequency is 4.27 eV along c, 3.88 along a and 3.15 along b, with a root mean square of 3.80.", "The resistivity times λ is 8.21 × 10⁻¹⁶ Ω m² along c, 10.3 along a and 15.8 along b, with a harmonic mean of 10.6.", "The mean plasma frequency is 2.05 eV for the majority spin and 3.20 eV for the minority spin, which add in squares. In these sums the two spins have 1.48 and 0.41 states per eV and atom, with root-mean-square velocities of 1.49 and 4.42 × 10⁵ m/s. With one relaxation time, the current's spin polarisation is 42%, in favour of the minority spin.", "The remaining notes are on the crystal's structure and ground state.", "The crystal lies 123 meV per atom above another structure of this formula, one from Alexandria in space group Fd-3m."]}, "run_times": {"this_property": ["r²SCAN single point with band energies, 3 runs (4 atoms, 2,700 k-points, spin-polarised): from 75 s (bands at 156 k-points) to 1.9 min (bands at 320 k-points) on 16 vCPUs (AMD EPYC), summing to 4.7 min.", "BoltzTraP2, band interpolation and Boltzmann transport, 2 runs (4 atoms): 9 s (10 bands, 156 irreducible k-points) and 11 s (11 bands, 402 irreducible k-points) on 4 vCPUs (Intel Xeon).", "Together these used 77 vCPU-minutes."]}}